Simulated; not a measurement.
{"guest": "Nb", "face": "NiSi₂(111)", "about": "Nb in place of Si, from the face inwards. That bears on whether it gathers at the face of a growing film of NiSi2, or is buried in it. The face was cut from the crystal with a = 5.44 Å, with Si outermost.", "method": "Plane-wave PAW DFT in VASP 6.6.1, with its usual datasets at 450 eV. rev-vdW-DF2 made the structures, from the proposals of the learned potential PET-MAD. RPBE, BEEF-vdW and r²SCAN+rVV10 are single points on those, with all lengths scaled to each one's own lattice. The face is an ideal one, in a small cell with no other defect, and energies are electronic unless they say otherwise. The slab is Ni16Si32, 10.9 Å thick with its lowest 16 atoms held, in a cell of 0.51 nm² by 24.5 Å. Its k-mesh is 3×3 for structures and 5×5 for energies, which are extrapolated from a Gaussian smearing of 0.2 eV, and have a dipole correction. The slab's runs have no spin, and each state was tested for a magnet from one start in rev-vdW-DF2. Against rev-vdW-DF2's, lengths are +0.8% in RPBE, +0.3% in BEEF-vdW, -1.0% in r²SCAN+rVV10. The guest is counted from solid Nb, and the atom that it replaces from solid Si, which needn't be in equilibrium with this compound.", "search": "One Si atom was replaced in each of 4 of its planes. At each site, PET-MAD relaxed 32 starts up to 1.5 Å off the site, and DFT the lowest one or two that stayed within 2.4 Å of it and left the other atoms on theirs. Any structure in which whole planes of the film had slid was set aside, even if lower, since these values are for the unfaulted film. The guest may be lower between the atoms, on top of the face, or where a neighbour has filled the site, none of which is sought here, and nor is any barrier.", "known_errors": ["Our check against measurements, mostly quoted ones, had only lone atoms in pure metals, with no halogen and only two on a lattice site. It added the interstitials' zero-point energies. For the deepest H's energy against the enthalpy of solution in the bulk, in 14 cases (H), rev-vdW-DF2 was off by a mean 0.11 eV (24% of their mean size), and by 21% in the changes between them, which met our mark. The first figure is 42% in RPBE, 52% in BEEF-vdW and 23% in r²SCAN+rVV10. For the face's state against the deepest, beside the enthalpy of segregation, in 15 cases (C, S, Si and H), rev-vdW-DF2 was off by a mean 0.29 eV (23% of their mean size), and by 56% in the changes between them, which missed our mark. The first figure is 25% in RPBE, 25% in BEEF-vdW and 30% in r²SCAN+rVV10. Those on a lattice site were off by 0.70 eV (50%) and 0.75 eV (79%), against measurements that we had marked beforehand as weak.", "In random samples, the differences between a case's states and tops moved by a mean 0.01 eV (1% of their mean size) and at most 0.10 eV, in 174 cases, with two more k-points each way in rev-vdW-DF2. Lone atoms' formation energies then moved by a mean 0.01 eV (1% of their mean size) and at most 0.14 eV, in 171 cases. The Bader charges' grid wasn't tested.", "Our DFT code, a second code with its own datasets, differed on the energies between states and tops by a mean 0.02 eV (1% of their mean size) and at most 0.14 eV, in 122 cases, and in r²SCAN+rVV10 by a mean 0.02 eV (1% of their mean size) and at most 0.15 eV, in 122 cases. It didn't repeat the formation energies.", "On lattice sites, a larger slab moved those differences in rev-vdW-DF2 by a mean 0.11 eV (13% of their mean size) and at most 0.53 eV, in 18 cases, and the formation energies by a mean 0.09 eV (5% of their mean size) and at most 0.59 eV, in 20 cases.", "Between the atoms, a larger slab moved those differences in rev-vdW-DF2 by a mean 0.08 eV (4% of their mean size) and at most 0.37 eV, in 9 cases, and the formation energies by a mean 0.05 eV (4% of their mean size) and at most 0.20 eV, in 9 cases.", "With three times the starts, on the same potential, 1 of 119 states and 1 of 15 tops were new or over 0.05 eV lower."], "sites": [{"site_under_the_outermost_atoms_Å": 0.0, "the_guest_lies": "beside or over the vacancy, rather than in it", "formation_energy_eV": {"rev-vdW-DF2": 0.5, "RPBE": 0.24, "BEEF-vdW": 0.24, "r²SCAN+rVV10": 0.79, "range": "0.55 eV, 124% of their mean size", "signs": "agree"}, "energy_over_that_at_4.6_Å_eV": {"rev-vdW-DF2": -0.14, "RPBE": -0.36, "BEEF-vdW": -0.41, "r²SCAN+rVV10": -0.07, "range": "0.34 eV, 139% of their mean size", "signs": "agree"}, "in_rev-vdW-DF2": {"move_off_the_site_Å": 2.17, "height_over_the_clean_face's_outermost_atoms_Å": -2.17, "nearest_neighbours_Å": {"Si": [2.5, 2.5, 2.5, 2.52, 2.52, 2.52, 2.55], "Ni": [2.76, 2.76, 2.76, 2.8, 2.8, 2.8]}, "bader_charge_e": 0.79, "largest_move_of_a_film_atom_Å": 0.35, "it_and_its_neighbours_Å": "Nb 0.00 0.00 -2.17; Si 0.00 -2.35 -3.04; Si -2.03 1.17 -3.04; Si 2.03 1.17 -3.04; Si 0.00 2.29 -1.10; Si -1.98 -1.14 -1.10; Si 1.98 -1.14 -1.10; Si 0.00 0.00 -4.72; Ni 2.00 1.16 -0.67; Ni -2.00 1.16 -0.66; Ni 0.00 -2.31 -0.66; Ni 0.00 2.27 -3.81; Ni -1.96 -1.13 -3.81; Ni 1.96 -1.13 -3.81"}}, {"site_under_the_outermost_atoms_Å": 1.4, "the_guest_lies": "in the site", "formation_energy_eV": {"rev-vdW-DF2": 0.93, "RPBE": 0.87, "BEEF-vdW": 0.96, "r²SCAN+rVV10": 1.15, "range": "0.28 eV, 29% of their mean size", "signs": "agree"}, "energy_over_that_at_4.6_Å_eV": {"rev-vdW-DF2": 0.29, "RPBE": 0.27, "BEEF-vdW": 0.3, "r²SCAN+rVV10": 0.28, "range": "0.03 eV, 11% of their mean size", "signs": "agree"}, "in_rev-vdW-DF2": {"move_off_the_site_Å": 0.04, "height_over_the_clean_face's_outermost_atoms_Å": -1.4, "nearest_neighbours_Å": {"Ni": [2.4, 2.4, 2.4, 2.51], "Si": [2.64, 2.64, 2.64, 2.73, 2.73, 2.73]}, "bader_charge_e": 1.07, "largest_move_of_a_film_atom_Å": 0.14, "it_and_its_neighbours_Å": "Nb 0.00 0.00 -1.40; Ni 0.00 2.28 -0.66; Ni -1.98 -1.14 -0.66; Ni 1.98 -1.14 -0.66; Ni 0.00 0.00 -3.91; Si -1.94 1.12 0.00; Si 1.94 1.12 0.00; Si 0.00 -2.25 0.00; Si 1.91 -1.10 -3.01; Si -1.91 -1.10 -3.01; Si 0.00 2.20 -3.01"}}, {"site_under_the_outermost_atoms_Å": 3.0, "the_guest_lies": "in the site", "formation_energy_eV": {"rev-vdW-DF2": 0.43, "RPBE": 0.39, "BEEF-vdW": 0.44, "r²SCAN+rVV10": 0.63, "range": "0.24 eV, 51% of their mean size", "signs": "agree"}, "energy_over_that_at_4.6_Å_eV": {"rev-vdW-DF2": -0.2, "RPBE": -0.21, "BEEF-vdW": -0.22, "r²SCAN+rVV10": -0.24, "range": "0.04 eV, 18% of their mean size", "signs": "agree"}, "in_rev-vdW-DF2": {"move_off_the_site_Å": 0.13, "height_over_the_clean_face's_outermost_atoms_Å": -2.91, "nearest_neighbours_Å": {"Ni": [2.4, 2.46, 2.46, 2.46], "Si": [2.7, 2.7, 2.7, 2.77, 2.77, 2.77]}, "bader_charge_e": 1.1, "largest_move_of_a_film_atom_Å": 0.21, "it_and_its_neighbours_Å": "Nb 0.00 0.00 -2.91; Ni 0.00 0.00 -0.51; Ni -1.97 1.14 -3.83; Ni 0.00 -2.28 -3.83; Ni 1.97 1.14 -3.83; Si 1.94 1.12 -1.41; Si 0.00 -2.24 -1.41; Si -1.94 1.12 -1.41; Si -1.91 -1.10 -4.59; Si 0.00 2.20 -4.59; Si 1.91 -1.10 -4.59"}}, {"site_under_the_outermost_atoms_Å": 4.6, "the_guest_lies": "in the site", "formation_energy_eV": {"rev-vdW-DF2": 0.64, "RPBE": 0.6, "BEEF-vdW": 0.65, "r²SCAN+rVV10": 0.87, "range": "0.27 eV, 39% of their mean size", "signs": "agree"}, "in_rev-vdW-DF2": {"move_off_the_site_Å": 0.06, "height_over_the_clean_face's_outermost_atoms_Å": -4.56, "nearest_neighbours_Å": {"Ni": [2.45, 2.45, 2.45, 2.46], "Si": [2.72, 2.72, 2.72, 2.72, 2.72, 2.72]}, "bader_charge_e": 1.07, "largest_move_of_a_film_atom_Å": 0.23, "it_and_its_neighbours_Å": "Nb 0.00 0.00 -4.56; Ni 1.99 -1.15 -3.70; Ni -1.99 -1.15 -3.70; Ni 0.00 2.30 -3.70; Ni 0.00 0.00 -7.02; Si -1.93 -1.11 -6.12; Si 1.93 -1.11 -6.12; Si 0.00 2.22 -6.12; Si 0.00 -2.22 -2.99; Si -1.93 1.11 -2.99; Si 1.93 1.11 -2.99"}}], "run_times": ["rev-vdW-DF2 single points on a crystal at several volumes in VASP, 3 runs (1 to 3 atoms): 382 to 471 s each on 16 vCPUs (AMD EPYC).", "RPBE single points on a crystal at several volumes in VASP, 3 runs (1 to 3 atoms): 23 to 51 s each on 16 vCPUs (AMD EPYC, Intel Xeon).", "BEEF-vdW single points on a crystal at several volumes in VASP, 3 runs (1 to 3 atoms): 380 to 430 s each on 16 vCPUs (AMD EPYC).", "r²SCAN+rVV10 single points on a crystal at several volumes in VASP, 3 runs (1 to 3 atoms): 96 to 367 s each on 16 vCPUs (AMD EPYC).", "a search with the learned potential PET-MAD, 5 runs (48 atoms): 31 to 50 s each on 16 vCPUs (AMD EPYC, Intel Xeon).", "rev-vdW-DF2 relaxation of a slab in VASP, with the learned potential PET-MAD choosing the steps, 8 runs (48 atoms): 312 to 412 s each on 16 vCPUs (AMD EPYC, Intel Xeon).", "rev-vdW-DF2 single point on a slab in VASP, with Bader's charges by critic2, 5 runs (48 atoms): 316 to 424 s each on 16 vCPUs (AMD EPYC, Intel Xeon).", "RPBE, BEEF-vdW and r²SCAN+rVV10 single points on a slab in VASP, 5 runs (48 atoms): 1,381 to 3,172 s each on 16 vCPUs (AMD EPYC).", "rev-vdW-DF2 test for spin in VASP, 5 runs (48 atoms): 528 to 813 s each on 16 vCPUs (AMD EPYC, Intel Xeon)."]}